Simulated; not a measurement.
{"material": "WIr₃ on GaN(000-1)", "family": "contacts to nitride semiconductors", "design": {"semiconductor": "GaN", "face": "(000-1)", "contact": "WIr3"}, "name": "WIr₃ on GaN(000-1)", "semiconductor": "GaN", "semiconductor_face": "(000-1)", "contact": "WIr3", "contact_structure": "relaxed from COD 1538094", "contact_space_group": "P6_3/mmc", "spin": "none, so any magnetic order is left out", "terminating_element": null, "segregated_element": null, "method": "Periodic cells of alternating semiconductor and contact, each with two interfaces and its own orientation of the contact, which takes the strain. The learned potential PET-MAD chose each cell's endings and arrangement. Our DFT code then relaxed all but the semiconductor's middle in r²SCAN (PAW, 480 eV). A barrier joins r²SCAN's Fermi level to the bulk's HSE06 band edges through the electrostatic potential in that middle, with spin–orbit coupling in the valence edge. It is the named face's, and the interface energy is the mean of that face's and the opposite one's. The interface energy is against the bulk semiconductor and the strained contact, whose strain energy is the learned potential's, at the chemical potentials given, which are in the middle of any range that is left free, and against the pure element for any added atoms. That with no reservoir has each cell at the potentials that favour it least, of those that the two crystals allow. A relaxation has settled once its forces are under 0.12 eV/Å and the next step promises under 0.03 eV, or once they are under 0.35 eV/Å and two steps have gained under 0.03 eV.", "check_against_measurements": {"summary": "This method failed its comparison with measurements on such contacts. Against published electron barriers of 13 contacts on GaN and AlN, it was 1.16 eV off (root mean square), though studies of n-type and p-type layers differ by more than that among themselves. Within one study, the difference between two contacts was 1.00 eV off, which is worse than the 0.42 eV of predicting none. AlGaN₂, BN, most compounds and interface energies are unchecked. That comparison came before the search was made to favour stoichiometric faces, and a rerun of most of its cases was still worse than predicting none. The calculated gaps of GaN and AlN are 3.15 and 5.61 eV, against a measured 3.43 (Liu et al., MRS Proceedings) and 6.02 (Physical Review B 82, 075208, 2010). So these values are this method's, and aren't known to be a real contact's.", "properties": {}}, "notes": ["with one cell, the barrier is that of the arrangement found, and another search could give a different one", "on this polar face the barrier is rough, as the potential's slope in the semiconductor's middle is followed in a straight line to the face", "every interface is clean and at 0 K; the search lets the outer 3 to 4 Å of each crystal mix, which for a reactive metal can take up most or all of the contact, as that may be only 11 Å thick", "the search is short and can miss the lowest arrangement, and the barriers have no image lowering or band bending", "the k-mesh is shifted to leave out the zone's centre, so states at a band's very edge aren't sampled; a negative barrier means that the Fermi level lies in the band, and its size is rough", "VASP supplied the band edges' small steps from the k-mesh to the true extrema, and the spin–orbit shift", "in choosing the cells, any more or less N than a stoichiometric face has was priced at whichever end of the semiconductor's range of chemical potentials favours it least", "the search could add or remove outer atoms, so the element that meets the contact needn't be the one that usually ends this face"], "electron_barrier_eV": 2.59, "hole_barrier_eV": 0.56, "hse06_band_gap_eV": 3.15, "interface_energy_J_per_m2": 1.66, "interface_energy_with_no_reservoir_J_per_m2": 2.47, "values_are": "means over the cells", "cells_without_a_result": 0, "barrier_standard_error_eV": 0.27, "barrier_standard_error_is": "from the 0.27 eV by which such a contact's cells usually scatter", "chemical_potentials_against_the_elements_eV": {"Ga": -0.65, "N": -0.65, "W": -0.73, "Ir": -0.24}, "cells": [{"contact_face": "(0001)", "contact_strains_percent": [0.3, 0.3], "area_angstrom2": 26.4, "formula": "Ga27Ir18N24W5", "electron_barrier_eV": 2.59, "hole_barrier_eV": 0.56, "interface_energy_J_per_m2": 1.66, "rough_electron_barrier_at_the_opposite_face_eV": 1.55, "k_mesh": [6, 6, 1], "largest_force_eV_per_angstrom": 0.085, "relaxation_settled": true, "thickest_mixed_layer_angstrom": 0.0, "contact_atoms": 23, "contact_atoms_over_3.6_angstrom_from_the_semiconductors": 13, "structure_from_the_learned_potential": {"lattice_angstrom": [[4.783, 2.761, 0.0], [-4.783, 2.761, 0.0], [-1.596, -0.9, 36.126]], "species": ["W", "Ir", "Ir", "Ir", "Ir", "Ir", "Ir", "W", "N", "Ga", "Ga", "Ga", "N", "N", "Ga", "Ga", "Ga", "N", "N", "N", "Ga", "Ga", "Ga", "N", "N", "N", "Ga", "Ga", "Ga", "N", "N", "N", "Ga", "Ga", "Ga", "N", "N", "N", "Ga", "Ga", "Ga", "N", "N", "N", "Ga", "Ga", "Ga", "N", "N", "N", "Ga", "Ga", "Ga", "N", "N", "N", "Ga", "Ga", "Ga", "Ir", "Ir", "Ir", "W", "Ir", "Ir", "Ir", "Ir", "Ir", "Ir", "W", "Ir", "Ir", "Ir", "W"], "cartesian_positions_angstrom": [[1.598, 0.911, -15.411], [-0.783, 5.044, -15.412], [-0.794, 2.3, -15.415], [1.584, 3.664, -15.41], [0.019, 0.91, -13.273], [-2.394, 2.306, -13.272], [2.387, 2.276, -13.271], [0.002, 3.675, -13.055], [0.003, 3.678, -10.904], [0.019, 0.139, -10.908], [-1.723, 2.703, -10.907], [1.712, 2.674, -10.906], [3.191, 3.68, -10.076], [1.597, 0.918, -10.034], [-1.593, 0.918, -8.171], [1.594, 0.917, -8.145], [0.0, 3.678, -7.861], [-0.004, 0.004, -7.487], [1.604, 2.758, -7.487], [-1.598, 2.75, -7.487], [-1.604, 2.752, -5.493], [-0.001, 0.014, -5.494], [1.608, 2.754, -5.494], [-3.187, 3.68, -4.89], [3.188, 3.68, -4.886], [0.001, 3.681, -4.907], [-3.188, 3.682, -2.917], [3.188, 3.682, -2.917], [0.0, 3.682, -2.917], [-1.594, 2.761, -2.277], [0.0, 0.0, -2.277], [1.594, 2.761, -2.277], [-1.594, 2.761, -0.32], [0.0, 0.0, -0.32], [1.594, 2.761, -0.32], [-3.188, 3.682, 0.32], [3.188, 3.682, 0.32], [0.0, 3.682, 0.32], [-3.188, 3.682, 2.277], [3.188, 3.682, 2.277], [0.0, 3.682, 2.277], [-1.594, 2.761, 2.917], [0.0, 0.0, 2.917], [1.594, 2.761, 2.917], [-1.594, 2.764, 4.87], [0.001, 0.002, 4.881], [1.595, 2.764, 4.874], [-3.18, 3.687, 5.502], [3.182, 3.69, 5.502], [-0.001, 3.675, 5.502], [-1.537, 0.898, 7.463], [-0.006, 3.748, 7.465], [-3.239, 3.648, 7.465], [-4.784, 2.765, 8.091], [1.594, 2.764, 8.06], [-1.594, 2.764, 8.093], [1.598, 2.765, 9.934], [-1.592, 2.768, 9.984], [-4.78, 2.766, 11.808], [2.243, 4.222, 11.882], [2.534, 1.479, 11.884], [0.01, 2.595, 11.885], [-1.592, 2.769, 14.056], [3.178, 2.812, 14.133], [0.772, 4.114, 14.135], [0.849, 1.378, 14.135], [2.408, 1.4, 16.3], [0.005, 2.752, 16.3], [-2.403, 1.392, 16.301], [0.004, 0.009, 16.286], [0.811, 1.391, 18.507], [0.796, 4.143, 18.508], [3.184, 2.779, 18.509], [-1.591, 2.772, 18.508]]}, "structure_relaxed_in_r2scan": {"lattice_angstrom": [[4.783, 2.761, 0.0], [-4.783, 2.761, 0.0], [-1.596, -0.906, 36.006]], "species": ["W", "Ir", "Ir", "Ir", "Ir", "Ir", "Ir", "W", "N", "Ga", "Ga", "Ga", "N", "N", "Ga", "Ga", "Ga", "N", "N", "N", "Ga", "Ga", "Ga", "N", "N", "N", "Ga", "Ga", "Ga", "N", "N", "N", "Ga", "Ga", "Ga", "N", "N", "N", "Ga", "Ga", "Ga", "N", "N", "N", "Ga", "Ga", "Ga", "N", "N", "N", "Ga", "Ga", "Ga", "N", "N", "N", "Ga", "Ga", "Ga", "Ir", "Ir", "Ir", "W", "Ir", "Ir", "Ir", "Ir", "Ir", "Ir", "W", "Ir", "Ir", "Ir", "W"], "cartesian_positions_angstrom": [[1.594, 0.913, -15.268], [-0.808, 5.046, -15.341], [-0.792, 2.287, -15.34], [1.581, 3.681, -15.339], [-0.002, 0.852, -13.175], [-2.342, 2.326, -13.174], [2.338, 2.326, -13.172], [-0.001, 3.67, -13.156], [0.0, 3.684, -10.184], [0.012, 0.065, -10.735], [-1.654, 2.743, -10.733], [1.642, 2.72, -10.732], [3.188, 3.684, -10.013], [1.594, 0.921, -9.985], [-1.594, 0.92, -8.081], [1.593, 0.921, -8.066], [-0.002, 3.68, -8.135], [-0.002, -0.018, -7.466], [1.582, 2.773, -7.466], [-1.581, 2.766, -7.465], [-1.59, 2.764, -5.507], [-0.001, -0.009, -5.507], [1.589, 2.767, -5.507], [-3.19, 3.684, -4.88], [3.19, 3.682, -4.878], [-0.002, 3.679, -4.868], [-3.188, 3.682, -2.917], [3.188, 3.682, -2.917], [0.0, 3.682, -2.917], [-1.594, 2.761, -2.277], [0.0, 0.0, -2.277], [1.594, 2.761, -2.277], [-1.594, 2.761, -0.32], [0.0, 0.0, -0.32], [1.594, 2.761, -0.32], [-3.188, 3.682, 0.32], [3.188, 3.682, 0.32], [0.0, 3.682, 0.32], [-3.188, 3.682, 2.277], [3.188, 3.682, 2.277], [0.0, 3.682, 2.277], [-1.594, 2.761, 2.917], [0.0, 0.0, 2.917], [1.594, 2.761, 2.917], [-1.595, 2.762, 4.87], [0.0, -0.002, 4.877], [1.596, 2.762, 4.876], [-3.184, 3.684, 5.503], [3.187, 3.688, 5.503], [-0.003, 3.673, 5.504], [-1.534, 0.893, 7.463], [-0.006, 3.748, 7.465], [-3.24, 3.644, 7.463], [-4.781, 2.762, 8.1], [1.594, 2.761, 8.062], [-1.594, 2.76, 8.104], [1.605, 2.759, 9.921], [-1.601, 2.764, 9.983], [-4.79, 2.768, 11.896], [2.348, 4.148, 11.923], [2.417, 1.414, 11.922], [0.019, 2.73, 11.925], [-1.599, 2.764, 13.999], [3.177, 2.77, 14.153], [0.795, 4.138, 14.152], [0.8, 1.391, 14.152], [2.385, 1.393, 16.306], [0.002, 2.763, 16.307], [-2.401, 1.378, 16.308], [-0.003, 0.004, 16.262], [0.796, 1.391, 18.492], [0.794, 4.14, 18.495], [3.18, 2.765, 18.495], [-1.6, 2.766, 18.471]]}}], "notes_on_the_results": {"notes": ["the search could add or remove atoms at the chemical potentials given, as if from a reservoir, and the interface energy includes what that gained; had the two crystals been their only source, with pure elements left over, the same cells would give 2.47 J/m², or less if those elements reacted in turn"]}, "run_times": ["structure search with the learned potential PET-MAD (74 atoms): 379 s on 16 vCPUs (AMD EPYC).", "r²SCAN relaxation in our DFT code (74 atoms): 418 s on 16 vCPUs (Intel Xeon).", "r²SCAN single point in our DFT code (74 atoms): 414 s on 16 vCPUs (Intel Xeon)."]}